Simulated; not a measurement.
{"film": "Ni2Si", "face": "δ-Ni₂Si(100)", "precursor": "Ni(tmeda)Cl2", "co_reactants": ["SiH2Cl2"], "abbreviations": {"tmeda": "tetramethylethylenediamine, C6H16N2"}, "about": "A calculated cycle of thermal atomic layer deposition (ALD), in growth on one face of the film itself, so it says nothing of nucleation on another material. Its values are calculated, and use a measurement only where they say so. The precursor and the process may never have been tried, and volatility wasn't calculated. * marks an adsorbed species, (g) a gas and (s) a solid. Formulas show which atoms are joined, and no multiple bonds.", "caveat": "In rev-vdW-DF2's tests of this slab with Cl, CO and an adatom, a finer k-mesh than the energies' moved an energy of adsorption by up to 0.007 eV (0.5%), a wider cell (where the site was the same) by 0.009 eV (0.7%), and more held layers by 0.07 eV (5.0%), where the percentages are of those energies' mean size. The film is taken to be this form of the crystal, though it may grow in another, or be amorphous.", "series": ["Thermal ALD on δ-Ni₂Si(100) with SiH2Cl2, in which the metal's precursor changes", "Thermal ALD on δ-Ni₂Si(100) from Ni(tmeda)Cl2, in which the co-reactant changes", "Thermal ALD from Ni(tmeda)Cl2 and SiH2Cl2, in which the film or its face changes"], "conditions": "Ni(tmeda)Cl2 at 10 Pa for 2 s, then SiH2Cl2 at 100 Pa for 10 s, each followed by 5 s in vacuum.", "method": {"slab": "The slab was cut from the crystal at rev-vdW-DF2's lattice (a = 5.016, b = 3.715, c = 7.040 Å), and is 6.9 Å thick, with its lowest 44% of atoms held and Ni outermost. In rev-vdW-DF2 it had the lowest surface energy, by only 1 to 3%, of 57 endings of 9 low-index faces that aren't polar, each in its smallest cell, at chemical potentials midway between those of the film's equilibria with its two neighbouring solids.", "dft": "Plane-wave PAW DFT in our DFT code. Each adsorbed fragment and each step was calculated alone on a slab about 11 to 14 Å wide. Learned potentials proposed poses and paths, and rev-vdW-DF2 gave the structures and the adsorbates' harmonic vibrations. r²SCAN+rVV10, optB88-vdW and RPBE are single points on those. optB88-vdW is close kin to rev-vdW-DF2, so their agreement shows little. RPBE has no dispersion, and can leave a molecule unbound on those structures, which acts as a false barrier to its landing, so its kinetics means little for bulky precursors.", "network": "The steps were listed by rule: the loss of each ligand, the scissions of small fragments, chosen transfers of H and of ligands, and the ways to volatile products. A step outside that list may be faster. A metal complex or silane that any of our cycles doses is taken only in the pose in which it lands, even where a step makes it on the face. Some have a form that is lower by 0.2 to about 2 eV, so such a step can be far too slow. A larger ligand breaks down only by the one or two routes that a rough search with the learned potential PET-MAD found easiest, and takes H in one order. That choice matters: for one Ru precursor, adding other cycles' carbon fragments cut the growth 7 to 600 times, and the precursor's own deposition thousands of times.", "rates": "Harmonic transition-state theory, on the adsorbates' own modes less a saddle's lowest, with those under 50 cm⁻¹ raised to that, and ideal gases with their full entropy. There's no tunnelling, and equivalent paths count once. Diffusion and a molecule's landing in its adsorbed state are assumed to have no barrier. An atom joins or leaves a solid, with no barrier, as a bare adatom. On a flat face a lone one usually lies well above the solid, so the last ligand may leave more easily at a real step or island. A metal atom can also do so with one of the face's O, as at a kink, and in a further run with one halogen. Either can give etching, which may or may not be real. Where DFT's layers of a compound film's own elements, or of Al or Zn, gather into islands, atoms also pass straight between those and the solids, which can speed etching as well as growth, though a step's values are a lone adatom's. Other atoms first have to leave theirs.", "simulation": "Our own mean-field rate equations, with 15 sites a nm² and nothing fitted to measurements, ran from the clean face for up to 100 cycles. Residues can go on building up for thousands, so even a growth that isn't marked as still changing may later fall, or stop. By-products never return, one with a metal, Si or B but no C or H leaves no faster than its vapour pressure in that functional allows (where it isn't also a reactant, and the calculated solids and 100 Pa of O2 can make it up; RPBE's is often many powers of ten above the others', and can give false etching), and the face keeps its structure. In a cycle, residues stay on top and block the face, and a solid that their chemical potentials favour is only noted. The precursor was also run by itself, on the steps that all its cycles on this face share, and once more with its metal's carbides, nitrides, oxides and phosphides free to grow and one atomic layer of the film within reach. Any carbon of its own can also become graphite, with no barrier, in a third such run, and in no other. In those three its own O, and its N except on a nitride, are crowded as its other fragments are. No other solid has a surface of its own, so the model can miss the growth of an oxide that ends a real window. The cycles ended sooner only where they repeated exactly, or were very slow to integrate. Any others are marked as still changing if their deposit varied by over 5% plus 0.005 atoms a nm² in the last 30, unless they swing. A swing's mean can depend on the time steps. The metal and each calculated compound of the film's two elements can grow, with no barrier to nucleation or to mixing, though a bare metal atom reaches a compound only through its pure solid, and one atomic layer of the earlier film can react in each cycle, or in the whole of a reactant's run by itself. Many windows rest on that depth. Si or B that nothing takes up stays adsorbed, so its dose limits itself by assumption. Bare foreign adatoms that are under 1e-20 a site name no solid, unless the face also holds islands of them, or bare carbon chains.", "crowding": "A fragment's binding weakens as in DFT's layers of it, or of one with the same two or more atoms other than H, and steeply beyond the densest, which a small cell can make too sharp for a large ligand. Any other, and NH3, is raised by the layer's spreading pressure times its van der Waals footprint, and if it's volatile by at most its binding. Any attraction in DFT's layers is left out, unless single atoms gather into islands. A gas with a calculated vapour pressure counts as volatile above 1e-4 Pa, a sharp switch that can itself start or stop the growth. Only this cycle's own layers lend their curves, so another cycle on this face may crowd the same fragment differently. A molecule that may lie on top of the layer takes almost no room, so one that evaporates slowly can pile up past a layer. A metal complex's saddle is raised as its reactants are, and any other by the mean of its two sides. There are no hydrogen bonds between unlike species, so NH3 and H2O are hindered too much. In 5678 of our rev-vdW-DF2 calculations of a fragment or a saddle in a layer of another, made after this rule was chosen, the mean rise was 0.52 eV, and 0.80 eV by this rule, whose mean error was 0.50 eV (77% of the rises' mean size). 40% of those layers were of O, CO, Cl or F, and 75% on pure metals. A full layer can jam, since a step's products need their whole size in it, which can give a false lack of growth. Growth can be very sensitive to those sizes: making one residue 7% smaller cut one cycle's a hundredfold, and giving fragments that differ only in H their own sizes, in place of one, moved some onsets by over 200 K, in several functionals alike. The model also assumes that H crowds only H, that bare metal atoms crowd only each other, that a co-reactant's own O, N, halogen, Si, B, Al or Zn species crowd only each other (but for O beside a halide or oxide precursor), and that all the rest crowd each other. In DFT's layers those groups do crowd each other. The assumption stands in for a real layer's defects and for reactions on top of it, so the groups' amounts can add up to more than a real face holds. One further run has a single group. Where a layer was calculated in two cells, and its lone fragment binds more strongly in the wider one than in the narrower, that gain is left out, as is any smaller repulsion."}, "checks_against_measurements": ["This model missed our pass mark against published processes (70% of each outcome right, and temperatures within 50 K, better than guessing their median and 75% in order). So did an earlier version, whose cases guided its changes. It ran at its own doses, on flat faces, and is fitted to no case, but wasn't built blind to any. Growth counted, self-limited or not, at any temperature that the paper tried, unless one foreign solid stayed favoured. The figures are rev-vdW-DF2's. Its new cases are too few for a pass. Of 6 processes that grew the metal, it grew it in 3, but all of those are just old cases with one more dose. In 6 that grew an oxide or a nitride, it grew no metal, but nothing else either. For 7 precursors, its temperatures of decomposition were a mean 219 K from the published ones (42% of the absolute temperature; +162 K with its sign), or 120 K (23%; +40 K) if their carbon can become graphite, against 85 K for guessing their median. Many of the published ones are only upper bounds, and one is disputed. On the old cases, which are no test of the changes, it grew the metal in 19 of the 24 that did (RPBE in 4, and rev-vdW-DF2 in 2 if every adsorbate crowds every other), and wrongly in 3 of the 11 that didn't. It was off by 78 K (16%; +58 K) in 18 lowest reported temperatures of growth, against 47 K for guessing, and by 267 K (50%; +255 K) in 8 of decomposition, or 126 K (24%; +37 K) with graphite, against 86 K. Temperatures outside 50 to 650 °C count as those ends, and without graphite 9 of the 15 precursors didn't decompose below 650 °C. Most of the processes that grew the metal burn the ligands of Ru, Rh or Ir, and none confirms the model's growth from a chloride, or of a silicide or an aluminide.", "Against the tabulated enthalpies of 26 whole reactions of 12 precursors (halides, carbonyls and RuO₄), for each molecule of precursor, the mean absolute error was 1.57 eV (47% of the mean size) in rev-vdW-DF2, 1.59 (47%) in r²SCAN+rVV10, 1.94 (57%) in optB88-vdW and 1.76 (52%) in RPBE. Every one was too far uphill in every method, so the methods' spread doesn't show this error. VASP repeated three of them in all but RPBE, and was a further 0.05 to 0.36 eV uphill (2% to 13% of the error). In rev-vdW-DF2, 93 differences between them of over 0.3 eV (5.1 on average) were 15% off, and 95% had the right sign. So rev-vdW-DF2 missed our pass mark (0.5 eV and 15%). For 3 that burn two precursors' ligands, the mean absolute error was 5.53 eV (8.9% of the mean size) in rev-vdW-DF2, 4.46 (7.1%) in r²SCAN+rVV10, 5.67 (9.1%) in optB88-vdW and 4.88 (7.8%) in RPBE. So rev-vdW-DF2 missed our pass mark (the same).", "Against 15 barriers of small molecules on Ru, Rh, Ir and NiAl, derived from measurements (three are those of functionals that match molecular beams, one of them RPBE), the mean absolute error was 0.41 eV (46% of the mean size) in rev-vdW-DF2, 0.50 (55%) in r²SCAN+rVV10, 0.35 (39%) in optB88-vdW and 0.16 (18%) in RPBE. On average rev-vdW-DF2 put the 7 from the gas 0.56 eV (77%) too low, the 5 splittings on the surface 0.29 eV (31%) too low and the 3 recombinations 0.28 eV (22%) too high. In rev-vdW-DF2, 29 differences between them of over 0.2 eV (0.87 on average) were 58% off, and 86% had the right sign. So rev-vdW-DF2 missed our pass mark (0.2 eV and 25%, with differences under 50% off and 85% right in sign). RPBE met it. Trends between faces are barely tested. No measured case had a halogen, a precursor or a large ligand, or was on Mo or a silicide.", "Against 9 binding energies of H, O and small molecules on Ru, Rh and Ir, derived from measurements, the mean absolute error was 0.33 eV (29% of the mean size) in rev-vdW-DF2, 0.49 (43%) in r²SCAN+rVV10, 0.33 (29%) in optB88-vdW and 0.29 (25%) in RPBE. In rev-vdW-DF2, all of them were too strong. RPBE's error is mostly that of NH₃ and two alkanes, which it binds too weakly or not at all. In rev-vdW-DF2, 7 differences between them of over 0.2 eV (0.61 on average) were 25% off, and 100% had the right sign. So rev-vdW-DF2 missed our pass mark (0.2 eV and 25%, with differences under 50% off and 85% right in sign). Trends between faces are barely tested. No measured case had a halogen, a precursor or a large ligand, or was on Mo or a compound."], "this_network": {"fragments": 87, "steps": {"with a saddle": 126, "with an estimated top": 2, "dropped, since a fragment of theirs falls apart by itself": 1}, "layers": 18}, "how_steps_are_given": "Each functional's list is the reaction energy and the barrier (electronic, in eV), and log10 of the rate constant per second at 200, 300 and 400 °C. All are for the bare face, and count from reactants that lie apart, so crowding changes them. A rate is the constant times each reactant's coverage, and a landing's is for one site at its dose's pressure. The bonds and the prefactor are rev-vdW-DF2's, and the prefactor goes with the electronic barrier at 300 °C. The lists of fastest steps rank only scissions, chosen transfers and desorption, and not additions or most other reverse steps, which may be faster.", "cycle": {"simulation": "rev-vdW-DF2's at 175 °C", "outcome": "self-limited growth, off the film's composition; a dose converts or removes nearly all of the main solid within reach, so the amounts may depend on that assumed depth", "its last cycle's balance for each Ni atom, to two figures, without traces but with side reactions, which an endless supply of gas can make huge": "Ni(tmeda)Cl2(g) + 100 SiH2Cl2(g) → NiSi2(s) + 0.99 tmeda(g) + 0.29 SiCl4(g) + 5.2 SiHCl3(g) + 94 SiCl2(g) + 99 H2(g) + 0.25 HCl(g)", "doubt": "For its gases to leave at 175 °C, the model's crowding has to weaken their binding: SiCl2's by at least 1.0 eV. On a real face they may stay, or react in another way.", "route": "One closed route along that cycle's net flows, for one unit of NiSi2. Others run beside it, so its net reaction needn't be the balance.", "net": {"reaction": "Ni(tmeda)Cl2(g) + 8 SiH2Cl2(g) → NiSi2(s) + tmeda(g) + 6 SiHCl3(g) + 5 H2(g)", "electronic energy, and free energy at 200, 300 and 400 °C with each gas at 1 bar, in eV": {"rev-vdW-DF2": [-2.58, -4.23, -4.51, -4.81], "r²SCAN+rVV10": [-1.93, -3.59, -3.87, -4.16], "optB88-vdW": [-2.1, -3.75, -4.03, -4.32], "RPBE": [-2.09, -3.74, -4.02, -4.32]}, "agreement": "The functionals agree on the sign at 300 °C, where they differ by up to 0.64 eV, or 16% of its mean size.", "by_other_methods": {"about": "Enthalpy at 298 K, partly from measurement. The gases and the solid's free atoms are in each method, in Gaussians, with rev-vdW-DF2's vibrations. The atoms condense by their elements' measured enthalpies of sublimation (CRC Handbook, 2000), and a compound forms from its elements in rev-vdW-DF2. It has no spin–orbit coupling, whose lowering of a heavy atom would put deposition further downhill. No rate or simulation uses it. Against the tabulated enthalpies of 12 reductions of gaseous halides and oxides by H₂, the mean absolute error was 0.46 eV (20% of the mean size) in ωB97M-V, 0.55 (23%) in ωB97M(2) and 0.35 (15%) in CCSD(T). So ωB97M-V missed our pass mark (0.5 eV and 15%). On the 26 reactions by which the slabs' methods were checked, the mean absolute error was 0.72 eV (21% of the mean size) in ωB97M-V, 0.85 (25%) in ωB97M(2) and 0.32 (9.4%) in CCSD(T). On the 3 that burn ligands, the mean absolute error was 1.68 eV (2.7% of the mean size) in ωB97M-V, 1.68 (2.7%) in ωB97M(2) and 0.32 (2.1%) in CCSD(T) (on the 1 that gave a value). No scored case had Rh or Ir. The double hybrid ωB97M(2) can break down on Ni and Co complexes: it gives 4.0 eV for Ni(CO)4 → Ni + 4 CO, over twice CCSD(T)'s 1.9. No scored case had Co.", "enthalpy_at_25_°C_eV": {"CCSD(T)": -1.93, "ωB97M-V": -2.04, "ωB97M(2)": -1.78}}}, "doses": [{"dose": "Ni(tmeda)Cl2", "sum": "Ni(tmeda)Cl2(g) → NiCl2* + tmeda(g)", "steps": [{"step": "Ni(tmeda)Cl2(g) → Ni(tmeda)Cl2*", "rev-vdW-DF2": [-2.59, 0.0, 3.7, 3.7, 3.6], "r²SCAN+rVV10": [-2.32, 0.0, 3.7, 3.7, 3.6], "optB88-vdW": [-2.69, 0.0, 3.7, 3.7, 3.6], "RPBE": [-0.89, 0.0, 3.7, 3.7, 3.6]}, {"step": "Ni(tmeda)Cl2* → NiCl2* + tmeda*", "note": "Its top isn't a converged saddle, but is held where a learned potential's was.", "rev-vdW-DF2": [-1.69, 11.0, 11.4, 11.7], "r²SCAN+rVV10": [-1.7, 0.0, 13.0, 13.1, 13.1], "optB88-vdW": [-1.54, 0.2, 11.4, 11.7, 11.9], "RPBE": [-1.35, 0.24, 11.0, 11.4, 11.6], "log10_prefactor": 13.4}, {"step": "tmeda* → tmeda(g)", "rev-vdW-DF2": [2.47, 2.47, -5.6, -1.3, 1.7], "r²SCAN+rVV10": [2.81, 2.81, -9.2, -4.2, -0.8], "optB88-vdW": [2.56, 2.56, -6.5, -2.0, 1.1], "RPBE": [0.77, 0.77, 12.6, 13.1, 13.1], "log10_prefactor": 20.5}]}, {"dose": "SiH2Cl2", "sum": "NiCl2* + 8 SiH2Cl2(g) → NiSi2(s) + 6 SiHCl3(g) + 5 H2(g)", "steps": [{"step": "SiH2Cl2(g) → SiH2Cl2*", "times": "8", "rev-vdW-DF2": [-1.85, 0.0, 4.9, 4.9, 4.8], "r²SCAN+rVV10": [-2.15, 0.0, 4.9, 4.9, 4.8], "optB88-vdW": [-1.72, 0.0, 4.9, 4.9, 4.8], "RPBE": [-1.02, 0.0, 4.9, 4.9, 4.8]}, {"step": "SiH2Cl2* → SiHCl2* + H*, with no saddle by assumption", "times": "8", "note": "Many starts of SiH2Cl2* fell apart as they relaxed on the learned potential PET-MAD, so the simulation lets it split and rejoin with no saddle, beside any path that has one. DFT didn't test that.", "reaction_energy_eV": {"rev-vdW-DF2": -0.21, "r²SCAN+rVV10": -0.29, "optB88-vdW": -0.08, "RPBE": -0.07}}, {"step": "SiHCl2* → SiHCl* + Cl*", "times": "2", "rev-vdW-DF2": [-0.06, 0.22, 10.5, 10.9, 11.2], "r²SCAN+rVV10": [-0.02, 0.26, 10.1, 10.5, 10.9], "optB88-vdW": [-0.06, 0.24, 10.3, 10.7, 11.0], "RPBE": [-0.05, 0.22, 10.5, 10.9, 11.2], "bonds_at_the_saddle": "Cl–Si 2.51 Å", "log10_prefactor": 12.8}, {"step": "SiHCl2* → SiCl2* + H*", "times": "6", "rev-vdW-DF2": [0.21, 0.25, 11.1, 11.5, 11.8], "r²SCAN+rVV10": [0.3, 0.3, 10.5, 11.1, 11.4], "optB88-vdW": [0.22, 0.27, 10.9, 11.3, 11.7], "RPBE": [0.19, 0.25, 11.1, 11.5, 11.9], "bonds_at_the_saddle": "Si–H 2.29 Å", "log10_prefactor": 13.7}, {"step": "NiCl2* → NiCl* + Cl*", "rev-vdW-DF2": [-0.18, 0.22, 10.5, 10.9, 11.2], "r²SCAN+rVV10": [-0.25, 0.22, 10.4, 10.8, 11.1], "optB88-vdW": [-0.13, 0.24, 10.2, 10.7, 11.0], "RPBE": [-0.12, 0.22, 10.4, 10.8, 11.1], "bonds_at_the_saddle": "Ni–Cl 2.87 Å", "log10_prefactor": 12.8}, {"step": "SiHCl* → SiCl* + H*", "times": "2", "rev-vdW-DF2": [0.13, 0.24, 11.1, 11.5, 11.8], "r²SCAN+rVV10": [0.31, 0.31, 10.4, 11.0, 11.4], "optB88-vdW": [0.12, 0.28, 10.7, 11.2, 11.5], "RPBE": [-0.11, 0.21, 11.4, 11.8, 12.0], "bonds_at_the_saddle": "Si–H 2.22 Å", "log10_prefactor": 13.6}, {"step": "SiCl* → Cl* + Si*", "times": "2", "rev-vdW-DF2": [-0.21, 0.32, 8.9, 9.5, 9.9], "r²SCAN+rVV10": [-0.26, 0.32, 9.0, 9.6, 10.0], "optB88-vdW": [-0.17, 0.35, 8.6, 9.2, 9.7], "RPBE": [0.03, 0.52, 6.8, 7.8, 8.4], "bonds_at_the_saddle": "Si–Cl 2.28 Å", "log10_prefactor": 12.3}, {"step": "NiCl* → Ni* + Cl*", "rev-vdW-DF2": [0.12, 0.25, 9.9, 10.3, 10.7], "r²SCAN+rVV10": [0.35, 8.9, 9.5, 10.0], "optB88-vdW": [0.05, 0.2, 10.4, 10.8, 11.1], "RPBE": [0.07, 0.21, 10.3, 10.7, 11.0], "bonds_at_the_saddle": "Ni–Cl 3.02 Å", "log10_prefactor": 12.6}, {"step": "SiCl2* + Cl* → SiCl3*", "times": "6", "rev-vdW-DF2": [0.22, 0.44, 7.8, 8.7, 9.2], "r²SCAN+rVV10": [0.31, 0.43, 7.9, 8.7, 9.3], "optB88-vdW": [0.08, 0.44, 7.7, 8.6, 9.2], "RPBE": [0.03, 0.42, 8.0, 8.8, 9.3], "bonds_at_the_saddle": "Si–Cl 2.92 Å", "log10_prefactor": 12.5}, {"step": "SiCl3* + H* → SiHCl3*, with no saddle by assumption", "times": "6", "note": "Many starts of SiHCl3* fell apart as they relaxed on the learned potential PET-MAD, so the simulation lets it split and rejoin with no saddle, beside any path that has one. DFT didn't test that.", "reaction_energy_eV": {"rev-vdW-DF2": 0.25, "r²SCAN+rVV10": 0.22, "optB88-vdW": 0.24}}, {"step": "SiHCl3* → SiHCl3(g)", "times": "6", "rev-vdW-DF2": [1.57, 1.57, 0.3, 3.1, 5.0], "r²SCAN+rVV10": [1.81, 1.81, -2.3, 1.0, 3.2], "optB88-vdW": [1.52, 1.52, 0.9, 3.6, 5.4], "RPBE": [0.62, 0.62, 10.4, 11.4, 12.1], "log10_prefactor": 16.9}, {"step": "2 H* → H2*", "times": "5", "rev-vdW-DF2": [-0.04, 0.4, 9.3, 10.1, 10.7], "r²SCAN+rVV10": [-0.05, 0.37, 9.7, 10.4, 10.9], "optB88-vdW": [-0.09, 0.4, 9.4, 10.2, 10.7], "RPBE": [-0.01, 0.47, 8.7, 9.6, 10.2], "bonds_at_the_saddle": "H–H 1.59 Å", "log10_prefactor": 13.7}, {"step": "H2* → H2(g)", "times": "5", "rev-vdW-DF2": [0.58, 0.58, 9.0, 9.9, 10.6], "r²SCAN+rVV10": [0.73, 0.73, 7.4, 8.6, 9.5], "optB88-vdW": [0.52, 0.52, 9.7, 10.5, 11.1], "RPBE": [0.37, 0.37, 11.2, 11.7, 12.1], "log10_prefactor": 15.0}, {"step": "Ni* → Ni(s)", "reaction_energy_eV": {"rev-vdW-DF2": -0.06, "r²SCAN+rVV10": -0.2, "optB88-vdW": -0.02, "RPBE": 0.08}}, {"step": "1/2 Ni(s) + Si* → 1/2 NiSi2(s)", "times": "2", "reaction_energy_eV": {"rev-vdW-DF2": -0.05, "r²SCAN+rVV10": -0.16, "optB88-vdW": -0.03, "RPBE": 0.04}}]}]}, "competing_reactions": {"fastest_steps_of_each_reactant_and_ligand": {"Ni(tmeda)Cl2*": [{"step": "Ni(tmeda)Cl2* → NiCl2* + tmeda*", "values": "as above"}, {"step": "Ni(tmeda)Cl2* → Ni(tmeda)Cl* + Cl*", "rev-vdW-DF2": [-1.38, 0.33, 10.1, 10.7, 11.2], "r²SCAN+rVV10": [-1.44, 0.03, 13.0, 13.1, 13.1], "optB88-vdW": [-1.18, 0.28, 10.6, 11.2, 11.5], "RPBE": [-0.93, 0.26, 10.9, 11.3, 11.7], "bonds_at_the_saddle": "Ni–Cl 3.02 Å", "log10_prefactor": 13.6}, {"step": "Ni(tmeda)Cl2* → Ni(CH3N(CH3)CH2CHN(CH3)CH3)Cl2* + H*", "rev-vdW-DF2": [-0.89, 0.75, 8.5, 9.6, 10.4], "r²SCAN+rVV10": [-0.89, 0.9, 6.9, 8.2, 9.2], "optB88-vdW": [-0.69, 0.86, 7.2, 8.5, 9.5], "RPBE": [-0.22, 1.0, 5.7, 7.3, 8.4], "bonds_at_the_saddle": "C–H 1.89 Å", "log10_prefactor": 16.1}, {"step": "Ni(tmeda)Cl2* → Ni(tmeda)Cl2(g)", "rev-vdW-DF2": [2.59, 2.59, -9.0, -4.4, -1.2], "r²SCAN+rVV10": [2.32, 2.32, -6.1, -2.0, 0.9], "optB88-vdW": [2.69, 2.69, -10.1, -5.3, -1.9], "RPBE": [0.89, 0.89, 9.1, 10.6, 11.6], "log10_prefactor": 18.4}], "SiH2Cl2*": [{"step": "SiH2Cl2* → SiHCl2* + H*", "rev-vdW-DF2": [-0.21, 0.05, 12.6, 12.6, 12.7], "r²SCAN+rVV10": [-0.29, 0.08, 12.3, 12.4, 12.5], "optB88-vdW": [-0.08, 0.08, 12.3, 12.4, 12.5], "RPBE": [-0.07, 0.08, 12.3, 12.4, 12.5], "bonds_at_the_saddle": "Si–H 2.07 Å", "log10_prefactor": 13.1}, {"step": "SiH2Cl2* → SiH2Cl* + Cl*", "rev-vdW-DF2": [-0.55, 0.57, 6.9, 7.9, 8.6], "r²SCAN+rVV10": [-0.66, 0.66, 5.9, 7.1, 8.0], "optB88-vdW": [-0.45, 0.6, 6.6, 7.6, 8.4], "RPBE": [-0.37, 0.69, 5.6, 6.8, 7.7], "bonds_at_the_saddle": "Cl–Si 2.90 Å", "log10_prefactor": 12.9}, {"step": "SiH2Cl2* → SiH2Cl2(g)", "rev-vdW-DF2": [1.85, 1.85, -2.7, 0.7, 3.0], "r²SCAN+rVV10": [2.15, 2.15, -5.9, -2.0, 0.7], "optB88-vdW": [1.72, 1.72, -1.4, 1.7, 3.9], "RPBE": [1.02, 1.02, 6.1, 7.9, 9.2], "log10_prefactor": 16.9}], "tmeda*": [{"step": "tmeda* → CH3N(CH3)CH2CHN(CH3)CH3* + H*", "rev-vdW-DF2": [0.39, 1.18, 2.7, 4.7, 6.0], "r²SCAN+rVV10": [0.36, 1.16, 3.0, 4.8, 6.2], "optB88-vdW": [0.49, 1.34, 1.1, 3.3, 4.9], "RPBE": [0.48, 1.32, 1.3, 3.5, 5.0], "bonds_at_the_saddle": "C–H 1.54 Å", "log10_prefactor": 15.1}, {"step": "tmeda* → tmeda(g)", "values": "as above"}]}, "the_precursor_alone": {"about": "One dose and purge of the precursor on the clean face at 400 °C, in rev-vdW-DF2's simulation.", "gases_given_off_less_taken_up_per_nm2": {"Ni(tmeda)Cl2(g)": -15, "tmeda(g)": 12, "H2(g)": 5.1, "SiCl4(g)": 5.0, "HCl(g)": 2.4, "HCN(g)": 1.5, "CH3N(CH3)CHCHN(CH3)CH3(g)": 1.4}, "left_on_each_nm2": {"Ni*": 3.8, "NiCl2*": 2.8, "C2*": 1.2, "Cl*": 0.53, "NiCl*": 0.11}, "one_of_its_routes": "Ni(tmeda)Cl2(g) → NiCl2* + tmeda(g)", "steps": [{"step": "Ni(tmeda)Cl2(g) → Ni(tmeda)Cl2*", "values": "as above"}, {"step": "Ni(tmeda)Cl2* → NiCl2* + tmeda*", "values": "as above"}, {"step": "tmeda* → tmeda(g)", "values": "as above"}]}, "by_thermodynamics": {"about": "Each reactant's most favourable overall reaction by itself or with the film, whatever its rate, among the calculated solids and this network's gases, by rev-vdW-DF2's free energy at 300 °C.", "Ni(tmeda)Cl2": {"reaction": "74/7 Ni2Si(s) + Ni(tmeda)Cl2(g) → 5/7 Ni31Si12(s) + 1/2 Si3N4(s) + 2 C(s) + 1/2 SiCl4(g) + 4 CH4(g)", "electronic energy, and free energy at 200, 300 and 400 °C with each gas at 1 bar, in eV": {"rev-vdW-DF2": [-4.79, -7.53, -8.01, -8.48], "r²SCAN+rVV10": [-4.49, -7.23, -7.71, -8.18], "optB88-vdW": [-5.32, -8.06, -8.54, -9.01], "RPBE": [-4.91, -7.65, -8.13, -8.6]}, "agreement": "The functionals agree on the sign at 300 °C, where they differ by up to 0.83 eV, or 10% of its mean size."}, "SiH2Cl2": {"reaction": "1/2 Ni2Si(s) + SiH2Cl2(g) → NiSi(s) + 1/2 SiCl4(g) + H2(g)", "electronic energy, and free energy at 200, 300 and 400 °C with each gas at 1 bar, in eV": {"rev-vdW-DF2": [-0.29, -0.46, -0.48, -0.51], "r²SCAN+rVV10": [-0.25, -0.42, -0.45, -0.48], "optB88-vdW": [-0.22, -0.4, -0.42, -0.45], "RPBE": [-0.11, -0.28, -0.31, -0.34]}, "agreement": "The functionals agree on the sign at 300 °C, where they differ by up to 0.17 eV, or 41% of its mean size."}}, "decomposition_in_the_gas": {"method": "Single points in Gaussian bases in our DFT code, on PBE0-D3(BJ) structures, for the single steps that a search with the learned potential OrbMol-v2 found likeliest. Saddles have transition-state theory's rates, and bonds that break without one a ceiling, from rejoining at every collision. The rates are for 10 Pa of the vapour in 100 Pa of N2, and are forward ones alone, so less is lost where the products rejoin. Surfaces, chains and routes of several steps aren't counted, and can be far faster. Against 5 measured rates of silanes' and aluminium alkyls' eliminations at high pressure, the rates were off by a mean factor of 18.1 in ωB97M-V, 19.8 in PBE0-D3(BJ) and 86.0 in r²SCAN-D4. As free-energy barriers, in ωB97M-V, 8 differences between them of over 0.2 eV (0.68 on average) were 29% off, and 100% had the right sign. So ωB97M-V missed our pass mark (tenfold, with differences under 50% off and 85% right in sign). No transition metal's rate was checked, nor the slowing at low pressure. These rates aren't in the simulation.", "Ni(tmeda)Cl2": {"fastest_at_400_°C": "Ni(tmeda)Cl2 → NiCl2 + tmeda", "doubts": ["Some of these results are doubtful; see the notes after them."], "log10 of a ceiling on the calculated channels' forward rate per second at 200, 300 and 400 °C": {"ωB97M-V": [-6.5, -2.2, 0.9], "PBE0-D3(BJ)": [-5.7, -1.5, 1.4], "r²SCAN-D4": [-5.7, -1.4, 1.5], "ωB97M(2)": [-7.6, -3.0, 0.1], "CCSD(T)": [-9.4, -4.5, -1.1]}, "notes_on_the_results": {"doubts": ["ωB97M-V's energy of Ni(tmeda)Cl2 → NiCl2 + tmeda is 26 kJ/mol below CCSD(T)'s 269 (both electronic), so the main value is unsure."]}}, "SiH2Cl2": {"fastest_at_400_°C": "SiH2Cl2 → SiHCl + HCl", "log10 of the calculated channels' forward rate per second at 200, 300 and 400 °C": {"ωB97M-V": [-18.9, -13.3, -9.4], "PBE0-D3(BJ)": [-17.4, -12.1, -8.4], "r²SCAN-D4": [-18.2, -12.7, -8.9], "ωB97M(2)": [-19.7, -14.0, -10.0], "CCSD(T)": [-19.3, -13.6, -9.7]}}}}, "simulated_growth": {"about": "Simulated every 25 °C. Growth is the metal's atoms a nm² in the last cycle, and counts from 0.15. It's unlimited, as in chemical vapour deposition, if it's over 30 or if a dose of the precursor by itself still deposits over a quarter as much after 200 to 1,900 s of it, on the shared steps, which lack any traps or routes that this cycle's add. That deposit may then still be changing, by tenfold or more. What one reactant deposits otherwise is named at about that share, and etching is a net loss of the metal. Such rates assume an endless supply of gas. Self-limited growth needn't be saturated, since the cycle may clear the residues that stop a reactant by itself. A window is where growth is self-limited, the metal's share of the deposit is within 9 at.% of the film's, the precursor doesn't go on depositing with its residues, and no foreign solid is named. One is named only if it's favoured at the end of every dose (in unlimited growth, of the precursor's), among the elements and the incomplete set of compounds, nearly all binary, that were calculated. The face also has to hold over one atom a nm² of each of its foreign elements, even if only in whole ligands, so a solid may be favoured within a window too. Of several, the one that gains most for each of its atoms is named, though another may be more stable. Where the cycles swing, and no solid passes that test in all of them, one that passes it in over half of them is named. All four functionals put every checked deposition from a halide, a carbonyl or RuO4 too far uphill, by about half of its enthalpy's mean size, so a lack of growth, or etching, may be false even where they agree.", "doubt": "Any metal from the precursor by itself grows at this compound face's rates, though it would soon cover the face, so such growth may be false. The precursor's carbon has no sink in the model's main runs, so any that stays shuts the face, and limits the growth by assumption. A lack of deposition by the precursor alone, or a window's upper end, is therefore no sign that it's stable. In the other limit, if its carbon can also become graphite with no barrier, which may be too easy, the precursor alone first goes on depositing at 350 °C in rev-vdW-DF2. Only bare C atoms and chains become graphite, so any other fragments can jam the face, and delay that by over 100 K. NiCl2 leaves as fast as its vapour pressure in the model allows at 350 to 375 °C in r²SCAN+rVV10. That rate is an upper bound, and the pressure can be several powers of ten off, so any etching, onset or end of growth there is unsure. Each functional takes free Ni(tmeda)Cl2 at its own lowest spin, with 0 unpaired electrons in rev-vdW-DF2, but 2 in r²SCAN+rVV10 and 2 in RPBE. On the face they all began from rev-vdW-DF2's spin, so one that favours another may bind it too weakly, by up to several tenths of an eV. In rev-vdW-DF2 at 50 to 400 °C a dose converts or removes nearly all of the main solid in the one layer within reach, so with a deeper reach it might go on. Near or below the simulated amounts of Cl* and Si*, DFT's layers rebuild the face or react, so their saturation is unsure, and a real face may go on reacting. Whether rev-vdW-DF2 has a window rests on which adsorbates are assumed to crowd each other.", "rev-vdW-DF2": {"outcomes": {"50 to 275 °C": "self-limited growth, off the film's composition; a dose converts or removes nearly all of the main solid within reach, so the amounts may depend on that assumed depth", "300 to 625 °C": "unlimited growth, off the film's composition, with solid C favoured; a dose converts or removes nearly all of the main solid within reach, so the amounts may depend on that assumed depth", "650 °C": "unlimited growth, off the film's composition, with solid C favoured"}, "°C": [100, 150, 200, 250, 300, 350, 400], "Ni in a cycle": [16, 20, 26, 28, 31, 46, 47], "Si in a cycle": [31, 40, 51, 57, 62, 92, 94], "Ni from the precursor alone, with no sink for its carbon": [0, 0, 0.014, 0.013, 0.073, 0.71], "Ni from the precursor alone, if its residues can form solids, and its carbon graphite, with no barrier": [0, 0, 0.014, 0.012, 0.074, 0.73], "C left in broken ligands by its first dose": [0.017, 0, 0.73]}, "r²SCAN+rVV10": {"outcomes": {"50 to 325 °C": "self-limited growth, off the film's composition; a dose converts or removes nearly all of the main solid within reach, so the amounts may depend on that assumed depth", "350 to 650 °C": "unlimited growth, off the film's composition, with solid C favoured; a dose converts or removes nearly all of the main solid within reach, so the amounts may depend on that assumed depth"}, "°C": [100, 150, 200, 250, 300, 350, 400], "Ni in a cycle": [14, 22, 24, 29, 29, 30, 49], "Si in a cycle": [29, 44, 47, 57, 58, 61, 99], "Ni from the precursor alone, with no sink for its carbon": [0, 0, 0, 0.021, 0, 0.011, 0.044], "Ni from the precursor alone, if its residues can form solids, and its carbon graphite, with no barrier": [0, 0, 0, 0.019, 0, 0.011, 0.045], "C left in broken ligands by its first dose": [0, 0.012, 0.01, 0.22, 0.99, 2.2]}, "optB88-vdW": {"outcomes": {"50 to 250 °C": "self-limited growth, off the film's composition; a dose converts or removes nearly all of the main solid within reach, so the amounts may depend on that assumed depth", "275 to 325 °C": "unlimited growth, off the film's composition; a dose converts or removes nearly all of the main solid within reach, so the amounts may depend on that assumed depth", "350 to 650 °C": "unlimited growth, off the film's composition, with solid C favoured; a dose converts or removes nearly all of the main solid within reach, so the amounts may depend on that assumed depth"}, "°C": [100, 150, 200, 250, 300, 350, 400], "Ni in a cycle": [15, 21, 24, 28, 44, 45, 44], "Si in a cycle": [30, 42, 48, 56, 87, 90, 88], "Ni from the precursor alone, with no sink for its carbon": [0, 0, 0, 0, 0.022, 0.075, 0.26], "Ni from the precursor alone, if its residues can form solids, and its carbon graphite, with no barrier": [0, 0, 0, 0, 0.022, 0.076, 0.27], "C left in broken ligands by its first dose": [0, 0, 0, 0.01, 0.15, 0.65, 1.5]}, "RPBE": {"outcomes": {"50 to 650 °C": "self-limited growth, off the film's composition; a dose converts or removes nearly all of the main solid within reach, so the amounts may depend on that assumed depth"}, "°C": [100, 150, 200, 250, 300, 350, 400], "Ni in a cycle": [11, 15, 16, 17, 17, 17], "Si in a cycle": [11, 16, 22, 29, 30, 29], "Ni from the precursor alone, with no sink for its carbon": [0, 0, 0, 0, 0, 0, 0], "Ni from the precursor alone, if its residues can form solids, and its carbon graphite, with no barrier": [0, 0, 0, 0, 0, 0, 0], "C left in broken ligands by its first dose": [0, 0, 0, 0, 0, 0, 0]}, "rev-vdW-DF2, if every adsorbate crowds every other": {"50 °C": "no growth of Ni2Si", "100 to 150 °C": "self-limited growth, off the film's composition", "175 to 500 °C": "self-limited growth, off the film's composition; a dose converts or removes nearly all of the main solid within reach, so the amounts may depend on that assumed depth", "525 to 550 °C": "unlimited growth, off the film's composition; a dose converts or removes nearly all of the main solid within reach, so the amounts may depend on that assumed depth", "575 to 625 °C": "no growth of Ni2Si", "650 °C": "unlimited growth, off the film's composition"}, "rev-vdW-DF2, if a metal atom can join or leave the film with one halogen, as at a kink": {"50 to 275 °C": "self-limited growth, off the film's composition; a dose converts or removes nearly all of the main solid within reach, so the amounts may depend on that assumed depth", "300 to 625 °C": "unlimited growth, off the film's composition, with solid C favoured; a dose converts or removes nearly all of the main solid within reach, so the amounts may depend on that assumed depth", "650 °C": "unlimited growth, off the film's composition, with solid C favoured"}}, "one_simulated_cycle": {"about": "Cycle 7 of rev-vdW-DF2's simulation at 175 °C, on each nm². Only the largest amounts are given.", "doses": [{"dose": "Ni(tmeda)Cl2", "gases_given_off_less_taken_up": {"Ni(tmeda)Cl2(g)": -23, "tmeda(g)": 23, "SiCl4(g)": 6.8, "SiCl2(g)": 4.2, "SiHCl3(g)": 0.46, "CH3N(CH3)CHCHN(CH3)CH3(g)": 0.24, "H2(g)": 0.025}, "left_after_its_purge": {"SiCl3*": 3.2, "NiCl2*": 3.2, "Cl*": 1.1, "Ni*": 0.064}, "change_in_solids": {"NiSi2(s)": -5.0, "Ni3Si(s)": 0.99, "Ni31Si12(s)": 0.7, "Ni2Si(s)": 0.15}}, {"dose": "SiH2Cl2", "gases_given_off_less_taken_up": {"SiH2Cl2(g)": -2400, "H2(g)": 2300, "SiCl2(g)": 2200, "SiHCl3(g)": 120, "HCl(g)": 5.7}, "left_after_its_purge": {"Si*": 13, "Cl*": 6.7, "SiCl*": 0.83}, "change_in_solids": {"NiSi2(s)": 28, "Ni3Si(s)": -0.99, "Ni31Si12(s)": -0.7, "Ni2Si(s)": -0.15}}]}, "simulated_window_up_to_400_°C": {"rev-vdW-DF2": "none", "r²SCAN+rVV10": "none", "optB88-vdW": "none", "RPBE": "none", "agreement": "No functional has one.", "rev-vdW-DF2, if every adsorbate crowds every other": "75 °C", "rev-vdW-DF2, if a metal atom can join or leave the film with one halogen, as at a kink": "none", "self-limited growth, without the window's other conditions": {"rev-vdW-DF2": "50 to 275 °C", "r²SCAN+rVV10": "50 to 325 °C", "optB88-vdW": "50 to 250 °C", "RPBE": "50 to 400 °C"}}}